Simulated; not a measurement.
{"formula": "Cu5AuGe2", "space_group": "I4/mmm", "property": "Mössbauer parameters", "of": {"nucleus": "197Au"}, "method": {"name": "r²SCAN", "program": "dft", "known_error": "Those of linear gold(I) were 11 to 38% too small, and those of square-planar gold(III) up to 1.9 mm/s off, most of all where the measured one is near zero."}, "notes": ["Spin–orbit coupling is left out, which can move the gradients at and beside Au. In our tests it moved some heavy elements' by next to nothing, and Bi's in Bi₂Se₃ by over half."], "values": {"sites": {"Au": {"isomer_shift_mm_per_s": null, "quadrupole_splitting_mm_per_s": -1.18, "Vzz_1e21_V_per_m2": -11.2, "asymmetry": 0, "Vzz_axis": "along c"}}}, "structure": {"cell": {"a": 5.37, "c": 7.434}, "sites": [["Cu", "2a", 0, 0, 0], ["Cu", "8f", 0.25, 0.25, 0.25], ["Au", "2b", 0, 0, 0.5], ["Ge", "4c", 0, 0.5, 0]], "relaxed_in": "r²SCAN", "starting_structure": "a calculated one from the Alexandria database"}, "ground_state": {"method": "r²SCAN", "program": "dft", "energy_above_hull_meV_per_atom": 109, "magnetic_order": "none"}, "notes_on_the_results": {"notes": ["The parameters are for atoms at rest. Velocities are for the γ ray of 77.3 keV. The splitting has the sign of eQVzz, for the ground level's tabulated quadrupole moment Q of +547 mb (Stone, IAEA, INDC(NDS)-0833, 2021).", "At Au the isomer shift comes out as +2.09 mm/s.", "By Löwdin's projections in the DFT code, Au's d orbitals hold 9.64 electrons, and dxy + dx²−y² − (dxz + dyz)/2 − dz² is −0.06, with z along the axis of Vzz. These counts move charge from anions to cations, so they compare only between sites with like neighbours, and to about 0.03 electron. A positive imbalance makes Vzz more positive, but uneven p orbitals, which aren't counted, often outweigh it.", "The isomer shift is against a source in Pt, from the density at the nucleus by a straight line that is fitted to the measured shifts of 12 sites. It misses those by nearly a fifth of their range, so the shift isn't given as a value."]}, "run_times": {"this_property": ["r²SCAN single point with electric field gradients (8 atoms, 16×16×16 k-mesh): 56 s on 4 vCPUs (Intel Xeon).", "r²SCAN single point with electric field gradients on a coarser k-mesh as a check (8 atoms, 12×12×12 k-mesh): 58 s on 4 vCPUs (Intel Xeon).", "r²SCAN single point (8 atoms, 10×10×10 k-mesh): 38 s on 4 vCPUs (AMD EPYC).", "Together these used 10 vCPU-minutes."]}}